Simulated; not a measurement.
{"material": "amorphous SiO₂/largely crystalline HfO₂ with an oxide layer of 75% Ag and 25% Be", "family": "dipole layers between amorphous silica and largely crystalline hafnia", "design": {"dopant": "Be", "codopant": "Ag", "share": 75}, "added_cations_1e14_per_cm2": {"Ag": 5.44, "Be": 1.81}, "method": "Learned potentials made this structure. NEP89 quenched the two films, and PET-MAD relaxed them, and then, with every mass set to 25 u, melted the middle of the stack at 5000 K, held it at 3200 K for 4.5 ps, cooled it to 1400 K in 9 ps and then to 100 K, and relaxed it. r²SCAN at 500 eV (PAW, Γ point, dipole correction) then relaxed it for up to 12 steps, towards 0.12 eV/Å. Atoms tagged 0 stayed where the potentials put them, and those tagged 2 moved as one body. The undoped stacks' and crystalline oxides' values were calculated beforehand in the DFT code, with the same PAW files. A threshold shift is the vacuum step of a blank, which is the same stack with a layer of HfO₂, less this stack's.", "check_against_measurements": "This method missed its check: for six elements, differences between mean shifts were 0.32 V off, where 0.25 was allowed and predicting no change gives 0.44. That supports a large change's direction, and not its size. The other quantities are unchecked. No measured shift was compared for Ag. No measured shift was compared for Be.", "limits": "There is no silicon channel, gate metal or fixed charge, and the layer was put at the interface by hand. The potentials have no explicit long-range electrostatics. PET-MAD's energies favour large dipoles more than r²SCAN's do, so it probably exaggerates differences between layers. The slab's free faces can set its gap. The melt's height is fixed by an assumed volume for each oxide, which the added thickness mostly repeats.", "note": "This is one small glass. Its step scatters from glass to glass by 0.6 to 1.2 V, depending on the layer, so only the mean of many is a prediction. A state's shares are as the DFT code divides it among the atoms, and another division would give other shares.", "zero_of_the_shifts": "The blank only adds HfO₂ to HfO₂, which should shift nothing, yet its vacuum step lies 0.26 ± 0.05 V from that of the stack with no layer, for an unknown cause. So the zero of these shifts is unsure by about that much, and those from the blank were mostly more negative than the measured ones.", "threshold_shift_of_all_cells_V": {"mean": -0.872, "standard_error": 0.078, "cells": 122, "mean_from_the_stack_with_no_layer": -0.612}, "r2SCAN": {"vacuum_step_hafnia_less_silica_eV": -0.69, "slab_gap_eV": 1.915, "highest_filled_state_shares": {"O": 0.41, "Si": 0.01, "Hf": 0.03, "Ag": 0.55, "Be": 0.0}, "lowest_empty_state_shares": {"O": 0.35, "Si": 0.01, "Hf": 0.04, "Ag": 0.6, "Be": 0.0}, "threshold_shift_V": -0.54, "largest_force_left_eV_per_angstrom": 0.117, "dopants": {"Ag": {"effective_coordination_number": 2.3, "oxygen_bond_angstrom": 2.209, "share_of_its_oxygens_on_Si": 0.43, "share_of_its_oxygens_on_Hf": 0.71}, "Be": {"effective_coordination_number": 3.27, "oxygen_bond_angstrom": 1.569, "share_of_its_oxygens_on_Si": 0.29, "share_of_its_oxygens_on_Hf": 0.86}}, "Si_O_Si_bridges": 45, "oxygens_on_one_Si": 6, "O_O_bonds": 0}, "structure_from_the_learned_potentials": {"cell_angstrom": [10.5, 10.5, 28.0], "elements": "O Si O O Si Si O O O O O Si O Si O Si O O Si O O O O Si Si O Si O Si O Si O O O Si Si O O Si O O O Si O Si O Si Si Si O O O Si Si O O O Si O O O O O O O Si O O O O O O O O O Hf Hf O O O O O O O O Hf O O O O O O O Hf O O O O O O Hf Hf O O O O Hf O Hf Hf O O O Hf Hf O O O O Hf O O O Hf O Hf O O O Hf Hf Hf O Hf O Hf O Hf Hf Hf Hf O O Hf O Ag Ag O Be Ag Ag Ag Be O O Ag O", "tags": "1000001100100110001011011011110010101011100100010011000011100010000010102122111222221221122212122111122111111221111212211121222222222211112211111111111111111", "positions_angstrom": [[8.344, 9.421, 9.442], [5.124, 1.172, 6.049], [5.323, 3.706, 8.387], [8.865, 1.651, 5.752], [7.66, 2.62, 6.271], [10.136, 1.412, 6.722], [6.948, 4.038, 12.148], [4.121, 0.409, 10.148], [8.237, 4.099, 6.018], [4.528, 6.225, 8.393], [10.19, 9.288, 11.56], [8.641, 9.618, 7.879], [7.549, 8.554, 5.027], [2.329, 1.489, 12.889], [2.78, 2.646, 11.821], [0.167, 6.698, 8.413], [8.772, 8.165, 7.177], [3.753, 8.69, 8.854], [3.043, 10.093, 9.246], [9.89, 0.076, 7.6], [0.974, 3.275, 9.963], [3.258, 0.186, 13.025], [0.75, 8.021, 7.617], [9.765, 7.747, 11.301], [0.506, 0.062, 10.98], [2.434, 0.303, 7.913], [7.245, 8.669, 10.375], [8.137, 7.733, 11.356], [2.194, 3.834, 10.848], [3.312, 4.35, 9.805], [5.025, 7.752, 8.438], [9.002, 6.321, 5.208], [6.295, 1.74, 10.06], [10.246, 2.674, 7.751], [8.387, 3.403, 11.678], [6.013, 2.256, 8.584], [8.251, 1.998, 12.468], [3.163, 4.462, 6.99], [10.136, 2.577, 9.42], [1.62, 5.005, 11.82], [6.353, 9.764, 11.149], [3.552, 1.296, 5.669], [1.809, 5.321, 6.687], [0.874, 0.938, 12.327], [9.44, 5.14, 6.237], [1.423, 5.681, 8.24], [2.34, 0.419, 6.303], [0.322, 5.225, 12.794], [8.935, 7.883, 5.568], [7.305, 10.165, 7.154], [1.782, 9.912, 10.241], [9.574, 4.364, 12.263], [4.047, 4.688, 8.382], [1.264, 8.144, 6.068], [5.156, 1.198, 7.687], [0.493, 4.634, 5.967], [6.228, 7.792, 9.505], [5.517, 0.63, 10.923], [8.821, 3.263, 10.091], [9.471, 5.82, 7.714], [0.996, 1.225, 5.897], [10.416, 8.448, 5.164], [10.405, 6.86, 12.522], [2.024, 6.709, 5.821], [6.22, 2.295, 5.559], [6.49, 9.203, 6.106], [7.465, 2.416, 7.875], [5.609, 8.139, 6.962], [10.302, 7.118, 9.914], [2.268, 9.375, 5.78], [10.194, 1.045, 9.998], [5.518, 10.246, 5.372], [4.403, 5.083, 22.923], [5.477, 2.359, 16.911], [6.888, 10.332, 21.155], [8.362, 3.333, 22.542], [9.33, 6.862, 18.853], [8.315, 1.208, 17.957], [0.603, 5.007, 19.36], [1.638, 3.329, 21.156], [4.405, 8.581, 22.919], [6.885, 3.334, 21.159], [9.61, 3.341, 20.955], [4.406, 1.582, 22.92], [2.62, 6.397, 17.891], [5.773, 5.083, 21.45], [4.363, 10.334, 20.962], [0.005, 1.622, 19.346], [8.52, 5.092, 19.399], [1.638, 6.829, 21.158], [1.963, 1.577, 22.97], [9.658, 1.585, 22.908], [0.143, 6.626, 17.29], [0.524, 5.08, 21.441], [5.19, 1.012, 14.853], [7.217, 8.584, 22.971], [1.962, 5.077, 22.971], [5.686, 10.157, 17.362], [3.219, 3.7, 17.431], [7.679, 2.291, 15.055], [6.366, 2.723, 13.571], [0.527, 8.578, 21.439], [4.359, 6.835, 20.964], [5.366, 1.557, 19.395], [7.606, 9.568, 15.938], [2.224, 2.084, 14.419], [3.755, 2.292, 15.888], [7.113, 3.633, 18.177], [1.506, 8.212, 17.527], [0.528, 1.579, 21.438], [7.218, 1.582, 22.97], [4.894, 3.663, 14.59], [5.177, 7.174, 17.007], [4.284, 10.407, 18.702], [5.118, 3.344, 18.59], [1.963, 8.581, 22.97], [3.08, 8.766, 18.698], [6.887, 6.832, 21.16], [1.64, 10.33, 21.153], [1.318, 4.843, 17.618], [7.644, 6.518, 17.652], [8.34, 8.735, 18.696], [9.656, 5.085, 22.915], [9.107, 3.162, 18.815], [9.658, 8.581, 22.911], [8.364, 6.831, 22.543], [4.358, 3.338, 20.965], [9.61, 6.834, 20.954], [7.216, 5.082, 22.973], [3.108, 3.328, 22.549], [8.364, 10.331, 22.54], [5.775, 1.582, 21.448], [9.614, 10.333, 20.954], [3.11, 10.329, 22.546], [0.302, 8.489, 19.324], [6.781, 8.38, 17.425], [0.562, 5.063, 14.352], [4.291, 6.997, 18.798], [3.11, 6.828, 22.549], [5.776, 8.583, 21.448], [9.676, 10.346, 18.788], [0.264, 9.892, 17.2], [5.538, 5.294, 19.219], [6.951, 0.995, 16.436], [5.44, 1.259, 12.412], [5.031, 5.479, 15.704], [1.441, 0.219, 15.472], [10.236, 3.623, 17.258], [7.228, 5.199, 18.49], [9.431, 3.718, 15.104], [1.065, 7.687, 14.171], [9.636, 1.11, 13.97], [4.628, 0.506, 13.544], [2.108, 8.48, 15.686], [3.239, 0.878, 17.297], [9.566, 9.086, 15.251], [5.606, 8.531, 19.276]]}, "structure_after_r2SCAN": {"cell_angstrom": [10.5, 10.5, 28.0], "elements": "O Si O O Si Si O O O O O Si O Si O Si O O Si O O O O Si Si O Si O Si O Si O O O Si Si O O Si O O O Si O Si O Si Si Si O O O Si Si O O O Si O O O O O O O Si O O O O O O O O O Hf Hf O O O O O O O O Hf O O O O O O O Hf O O O O O O Hf Hf O O O O Hf O Hf Hf O O O Hf Hf O O O O Hf O O O Hf O Hf O O O Hf Hf Hf O Hf O Hf O Hf Hf Hf Hf O O Hf O Ag Ag O Be Ag Ag Ag Be O O Ag O", "tags": "1000001100100110001011011011110010101011100100010011000011100010000010102122111222221221122212122111122111111221111212211121222222222211112211111111111111111", "positions_angstrom": [[8.338, 9.435, 9.441], [5.124, 1.172, 6.049], [5.323, 3.706, 8.387], [8.865, 1.651, 5.752], [7.66, 2.62, 6.271], [10.136, 1.412, 6.722], [7.037, 4.276, 12.002], [4.143, 0.414, 10.142], [8.237, 4.099, 6.018], [4.528, 6.225, 8.393], [10.182, 9.328, 11.51], [8.641, 9.618, 7.879], [7.549, 8.554, 5.027], [2.33, 1.559, 12.845], [2.832, 2.67, 11.751], [0.167, 6.698, 8.413], [8.772, 8.165, 7.177], [3.753, 8.69, 8.854], [3.058, 10.098, 9.246], [9.89, 0.076, 7.6], [1.019, 3.308, 9.942], [3.297, 0.313, 13.06], [0.75, 8.021, 7.617], [9.764, 7.783, 11.282], [0.518, 0.1, 10.955], [2.434, 0.303, 7.913], [7.24, 8.695, 10.386], [8.139, 7.754, 11.36], [2.221, 3.875, 10.841], [3.334, 4.393, 9.806], [5.025, 7.752, 8.438], [9.002, 6.321, 5.208], [6.332, 1.731, 10.04], [10.246, 2.674, 7.751], [8.46, 3.553, 11.657], [6.013, 2.256, 8.584], [8.226, 2.155, 12.422], [3.163, 4.462, 6.99], [10.17, 2.622, 9.417], [1.692, 5.052, 11.826], [6.364, 9.793, 11.176], [3.552, 1.296, 5.669], [1.809, 5.321, 6.687], [0.905, 0.98, 12.276], [9.44, 5.14, 6.237], [1.423, 5.681, 8.24], [2.34, 0.419, 6.303], [0.43, 5.333, 12.828], [8.935, 7.883, 5.568], [7.305, 10.165, 7.154], [1.791, 9.928, 10.229], [9.687, 4.425, 12.32], [4.047, 4.688, 8.382], [1.264, 8.144, 6.068], [5.156, 1.198, 7.687], [0.493, 4.634, 5.967], [6.223, 7.824, 9.508], [5.532, 0.66, 10.931], [8.903, 3.388, 10.078], [9.471, 5.82, 7.714], [0.996, 1.225, 5.897], [10.416, 8.448, 5.164], [10.466, 6.933, 12.487], [2.024, 6.709, 5.821], [6.22, 2.295, 5.559], [6.49, 9.203, 6.106], [7.465, 2.416, 7.875], [5.609, 8.139, 6.962], [10.282, 7.127, 9.901], [2.268, 9.375, 5.78], [10.197, 1.088, 9.983], [5.518, 10.246, 5.372], [4.326, 5.625, 22.732], [5.399, 2.901, 16.739], [6.811, 10.874, 20.964], [8.286, 3.874, 22.351], [9.255, 7.39, 18.664], [8.214, 1.753, 17.837], [0.558, 5.566, 19.145], [1.561, 3.871, 20.965], [4.328, 9.123, 22.728], [6.808, 3.875, 20.969], [9.533, 3.883, 20.764], [4.329, 2.124, 22.729], [2.544, 6.941, 17.67], [5.696, 5.625, 21.259], [4.286, 10.876, 20.772], [-0.066, 2.152, 19.164], [8.439, 5.628, 19.224], [1.561, 7.371, 20.968], [1.886, 2.119, 22.779], [9.581, 2.126, 22.717], [0.044, 7.172, 17.076], [0.447, 5.621, 21.25], [5.14, 1.475, 14.766], [7.14, 9.125, 22.78], [1.886, 5.619, 22.78], [5.591, 10.669, 17.182], [3.152, 4.271, 17.181], [7.525, 2.807, 14.919], [6.263, 3.052, 13.418], [0.45, 9.12, 21.248], [4.282, 7.376, 20.773], [5.319, 2.094, 19.203], [7.58, 10.092, 15.8], [2.18, 2.334, 14.284], [3.693, 2.831, 15.729], [7.043, 4.177, 17.984], [1.43, 8.744, 17.349], [0.451, 2.12, 21.248], [7.141, 2.123, 22.779], [4.819, 4.104, 14.353], [5.108, 7.681, 16.812], [4.209, 10.945, 18.537], [5.063, 3.884, 18.408], [1.886, 9.122, 22.779], [3.019, 9.304, 18.487], [6.81, 7.374, 20.969], [1.563, 10.872, 20.962], [1.222, 5.402, 17.37], [7.586, 7.042, 17.452], [8.245, 9.258, 18.543], [9.579, 5.626, 22.725], [9.028, 3.698, 18.652], [9.581, 9.123, 22.72], [8.287, 7.372, 22.352], [4.281, 3.879, 20.774], [9.534, 7.375, 20.763], [7.139, 5.624, 22.782], [3.032, 3.87, 22.358], [8.287, 10.872, 22.349], [5.698, 2.123, 21.257], [9.537, 10.875, 20.763], [3.033, 10.87, 22.355], [0.224, 9.019, 19.123], [6.709, 8.897, 17.255], [0.716, 5.263, 14.387], [4.21, 7.53, 18.599], [3.033, 7.37, 22.358], [5.699, 9.124, 21.257], [9.552, 10.892, 18.645], [0.153, 10.442, 17.064], [5.474, 5.838, 19.026], [6.868, 1.497, 16.306], [5.463, 1.386, 12.365], [4.995, 5.937, 15.523], [1.142, 1.088, 15.666], [10.157, 4.14, 17.108], [7.153, 5.733, 18.306], [9.414, 3.944, 14.99], [1.06, 8.064, 13.988], [9.55, 1.316, 13.926], [4.639, 0.759, 13.541], [1.854, 9.102, 15.493], [3.15, 1.46, 17.184], [9.535, 9.367, 15.173], [5.529, 9.054, 19.085]]}, "run_times": ["melt and quench of 2 cells with the learned potential PET-MAD, 64 runs (157 atoms): 2,013 to 5,368 s each on 4 vCPUs (AMD EPYC, Intel Xeon).", "r²SCAN relaxation, 124 runs (157 atoms): 107 to 749 s each on 16 vCPUs (AMD EPYC, Intel Xeon).", "HSE06 single point, 4 runs (157 atoms): 592 to 692 s each on 16 vCPUs (AMD EPYC)."]}